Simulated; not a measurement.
{"material": "amorphous Ge₂₇Se₄₅Te₂₈", "nominal_atomic_percent": {"Ge": 27.0, "Se": 45.0, "Te": 28.0}, "how_its_cells_were_made": "A learned potential (a NEP) cooled 6 melts of about 100 atoms (starting temperature 1200 K) at 0.7 K/ps, under 0.3 GPa, and another, PET-MAD, annealed them. VASP, in r²SCAN+rVV10 without spin, then relaxed each glass's atoms and volume at 0 K. The melts were cooled under a load, which was chosen to bring six trial glasses near their measured densities. So fast a quench leaves more disorder than a real glass has, and the composition may really crystallise or unmix.", "cell": "Number 5 of 6. One cell's values scatter about the glass's.", "atoms_in_the_cell": {"Ge": 27, "Se": 45, "Te": 28}, "structure": {"method": "A learned potential's quench, last relaxed in r²SCAN+rVV10 by our DFT code.", "cubic_cell_side_angstrom": 14.808, "positions_angstrom": {"Ge": [[10.7, 0.11, 4.55], [11.45, 0.47, 1.62], [8.97, 3.45, 10.78], [3.49, 3.49, 10.98], [10.7, 8.7, 13.66], [1.44, 13.72, 1.89], [13.95, 7.17, 14.35], [13.57, 6.11, 6.77], [11.6, 7.23, 4.65], [5.81, 0.49, 10.4], [2.88, 6.19, 9.29], [1.63, 3.68, 7.46], [3.62, 8.56, 0.4], [7.3, 6.82, 6.76], [0.54, 8.97, 8.49], [9.34, 7.49, 1.89], [8.26, 2.13, 13.61], [13.98, 14.73, 14.06], [10.49, 1.45, 7.55], [13.4, 3.5, 14.59], [4.37, 11.98, 1.18], [1.4, 12.18, 9.44], [9.52, 13.92, 10.3], [9.1, 9.85, 11.35], [6.31, 10.32, 13.83], [8.28, 6.88, 9.74], [12.78, 14.07, 9.44]], "Se": [[9.32, 0.0, 2.62], [11.72, 14.05, 14.45], [3.56, 10.71, 14.11], [1.5, 13.48, 4.28], [2.12, 11.85, 7.21], [9.37, 10.73, 13.58], [12.22, 1.58, 9.15], [0.16, 0.82, 1.26], [11.18, 8.64, 11.32], [10.96, 2.32, 5.38], [4.37, 5.71, 11.07], [3.13, 5.49, 7.02], [14.35, 3.91, 6.37], [11.25, 5.76, 6.49], [10.24, 2.08, 12.25], [3.56, 14.18, 0.89], [13.89, 7.14, 8.9], [12.43, 12.91, 7.39], [7.3, 8.25, 11.42], [9.28, 6.94, 14.39], [11.53, 2.84, 1.21], [0.35, 11.85, 0.91], [2.64, 7.08, 13.62], [12.71, 14.3, 3.45], [10.27, 9.2, 4.94], [11.21, 6.19, 2.6], [3.9, 14.29, 11.76], [7.63, 14.77, 14.23], [6.94, 3.4, 12.03], [14.79, 6.41, 1.62], [0.74, 8.28, 12.96], [6.59, 5.6, 8.69], [10.05, 5.56, 10.68], [11.64, 13.04, 11.21], [2.71, 8.52, 9.44], [8.25, 3.09, 0.98], [12.72, 5.43, 13.31], [8.91, 8.23, 7.87], [5.93, 8.1, 0.3], [5.38, 7.95, 5.91], [14.55, 10.6, 10.04], [6.68, 11.88, 0.93], [13.99, 7.56, 4.94], [4.46, 2.39, 9.19], [12.64, 9.08, 0.11]], "Te": [[2.24, 8.77, 2.61], [3.62, 2.46, 13.37], [5.51, 10.21, 7.06], [3.77, 12.04, 10.59], [8.17, 5.17, 4.98], [4.98, 4.68, 14.42], [8.38, 2.7, 8.32], [0.45, 14.48, 10.18], [7.11, 6.6, 2.88], [8.29, 11.53, 9.57], [9.94, 9.97, 2.53], [4.84, 3.1, 3.56], [0.5, 12.68, 13.28], [7.43, 11.13, 5.3], [0.48, 10.15, 6.17], [3.68, 10.96, 3.49], [0.82, 4.07, 1.03], [14.06, 1.99, 12.54], [1.08, 4.36, 10.06], [6.07, 1.7, 1.63], [9.95, 13.7, 6.87], [5.41, 13.58, 8.22], [0.27, 0.78, 5.14], [2.44, 1.32, 6.93], [6.35, 13.38, 4.22], [3.72, 5.18, 1.97], [7.64, 13.23, 12.05], [6.94, 0.3, 6.33]]}}, "density": {"method": "The volume that VASP's r²SCAN+rVV10 gave after the learned potential's quench.", "known_error": "It was about 4% under the measured density in 32 chalcogenide glasses and films.", "g_per_cm3": 4.65}, "thermal_conductivity": {"method": "Calculated by the harmonic theory of Allen and Feldman, in r²SCAN+rVV10 without spin, by our plane-wave PAW DFT code. That relaxed the cell's atoms again at its volume, to 0.003 eV/Å, and found its force constants by perturbation theory, at 300 eV and Γ. They were interpolated to 4×4×4 wavevectors, with the long-ranged forces of the Born charges. A mode's diffusivity sums its couplings to the others by the heat flux, and we gave that sum's delta function a Gaussian's standard deviation of 0.34 meV, which is four spacings of the lower half of the modes. The modes have Bose–Einstein statistics, and the structure is frozen at every temperature. Anharmonicity, the long free paths of sound waves, any electrons' heat and a film's interfaces are left out.", "known_error": "It usually reads low, and it failed its check on changes. For about 35 chalcogenide glasses and films at room temperature, it gave a median of about 0.75 of the measured value, and 0.6 to 1.15 for eight in ten. Most bulk selenides read about 0.7, as did Ge₂Sb₂Te₅, the best-measured film, while one laboratory's films and two Te-rich glasses mostly read high. It followed the changes among bulk Ge–Ga–Se glasses, but among like tellurides it did worse than assuming none. Other temperatures are unchecked, and many such glasses soften or crystallise below 600 K.", "at_300_k_w_per_m_k": 0.128, "along_x_y_and_z_at_300_k_w_per_m_k": [0.126, 0.132, 0.126], "by_temperature_w_per_m_k": {"100 K": 0.117, "150 K": 0.123, "200 K": 0.126, "250 K": 0.127, "300 K": 0.128, "400 K": 0.128, "500 K": 0.129, "600 K": 0.129}}, "dielectric_response": {"method": "Perturbation theory in r²SCAN+rVV10 by our DFT code, on one shifted k-point, with the ions' part from the harmonic modes at Γ. One soft mode can dominate that part in a cell.", "known_error": "These weren't checked against measurements, and defect levels in a quenched cell's gap can inflate them. In 99 chalcogenide cells the electronic constant was a median 6% above that of a method in VASP, and the static one 9%. In this cell, the program warned that the k-points may be too few for this response.", "electronic_dielectric_constant": 9.23, "static_dielectric_constant": 14.0, "mean_born_charges_e": {"Ge": 2.33, "Se": -1.35, "Te": -0.08}}, "run_times": ["r²SCAN+rVV10 relaxation, perturbation theory with a field and Allen–Feldman sums in our DFT code (100 atoms): 1,243 s on 16 vCPUs (AMD EPYC)."]}